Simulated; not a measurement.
{"material": "I4/m Ti₅Se₄(110) on Immm Ti₃B₄(001)", "family": "joints between two conductors", "design": {"substrate": "Ti3B4", "film": "Ti5Se4", "fit": 1}, "method": "One abrupt interface between two stoichiometric slabs in vacuum, at 0 K, with the film strained to the substrate. Indices are on the axes of each space group's standard setting. Each crystal was relaxed beforehand in r²SCAN+rVV10 in VASP. The learned potential PET-MAD ranked its faces and endings, and with D3 chose the arrangement, and but for magnetic metals and some other magnets set the film's thinning and inner displacements and each slab's far face, which DFT holds as they are. r²SCAN+rVV10 in our DFT code (PAW, 480 eV, dipole correction) relaxed up to 6 Å on each side of the interface, and the same atoms of each slab alone, for up to three pairs of endings. The values are those of the pair with the highest work of separation less the cost of its two cuts, which is the potential's less what the bare slabs gain in DFT.", "check_against_measurements": {"summary": "The works were compared with published values for 30 pairs. The 6 pairs of solid elements, whose values rest on estimated surface energies, were 0.27 J/m² off (root mean square), but the 24 of a metal on a carbide, nitride or boride, mostly measured as liquid drops and then raised by 28% (the median by which the solid metals' calculated surface energies exceed their liquids' measured surface tensions), were 1.3 J/m² too high on average, and their differences hardly beat predicting none (1.15 against 1.26 J/m²). The work functions of 41 faces, nearly all of elements, were 0.31 eV off, and 0.11 eV too low on average. Works between other compounds, and the distance, are unchecked. About a fifth of the library was added after this comparison: most of its magnets, ordered alloys and semimetals, every crystal of over 24 atoms, and those with Pr, Nd or a noble gas.", "properties": {"work of separation": {"bar": "missed, with an error in a change of 1.18 J/m², against a bar of 0.45 and 1.44 for predicting no change", "least_change_taken_as_resolved": "1.45 J/m²"}, "contact potential": {"bar": "missed, with an error in a change of 0.41 eV, against a bar of 0.30 and 0.82 for predicting no change", "least_change_taken_as_resolved": "0.45 eV"}}}, "warnings": ["Nothing tests how far the two crystals would react in time, or whether this interface could be grown. Other faces, endings or oxygen contents can give very different values."], "substrate": {"formula": "Ti3B4", "space_group": "Immm", "lattice_lengths_A": [3.033, 3.254, 13.715], "face": "(001)", "cells_in_the_ending": 1, "outer_planes_before_relaxing": "Ti, B at 0.7 Å, B at 1.7 Å, Ti at 2.5 Å", "on_the_relaxed_bare_face": "each element's outermost atom lies at a depth of 0.0 Å for Ti and 0.7 Å for B", "bare_work_function_eV": 3.81}, "film": {"formula": "Ti5Se4", "space_group": "I4/m", "lattice_lengths_A": [9.658, 9.658, 3.485], "face": "(110)", "cells_in_the_ending": 1, "outer_planes_before_relaxing": "TiSe, Se at 0.8 Å, Ti at 1.8 Å, Ti at 2.3 Å", "on_the_relaxed_bare_face": "each element's outermost atom lies at a depth of 0.0 Å for Se and 0.3 Å for Ti", "note": "The lattice lengths are the unstrained crystal's, and the bare levels the strained film's.", "bare_work_function_eV": 3.55}, "fit": "3 cells of Ti₅Se₄(110) on 7 of Ti₃B₄(001), with [1-1-1] along [2-10], in 69.1 Å² and 152 atoms; the film is strained by +1.4% and −4.5% in the plane and +1.1% along its normal", "values": {"work_of_separation_J_per_m2": 2.1, "shortest_distance_across_A": 2.44, "contact_potential_eV": -0.26}, "standard_errors": {}, "definitions": {"work_of_separation_J_per_m2": "The energy to part the interface into two relaxed slabs, with the film still strained.", "shortest_distance_across_A": "The shortest distance between an atom of the substrate and one of the film.", "contact_potential_eV": "The film's work function less the substrate's, on the bare faces that join."}, "search": ["the learned potential PET-MAD, with D3's dispersion, relaxed 32 placings, and has a work of separation of 2.68 J/m² for this one", "Ti₃B₄ ends, before relaxing and in one cell of its face, in Ti, B at 0.7 Å, B at 1.7 Å, Ti at 2.5 Å", "Ti₅Se₄ ends, before relaxing and in one cell of its face, in TiSe, Se at 0.8 Å, Ti at 1.8 Å, Ti at 2.3 Å"], "other_endings": [], "bonding": "shortest distance across 2.44 Å (Se–Ti, the film's atom first); contacts within 1.17 times their covalent radii and 0.7 Å of both atoms' shortest: Se–Ti 11.6 per nm² at 2.44–3.12 Å, Ti–B 1.4 per nm² at 2.64 Å, Ti–Ti 13.0 per nm² at 2.76–3.44 Å", "structure": {"cell_A": [[-6.067, 3.254, 0.0], [-3.033, -9.762, 0.0], [0.0, 0.0, 38.4]], "symbols": "Ti B B Ti B B Ti Ti B B Ti B B Ti Ti B B Ti B B Ti Ti B B Ti B B Ti Ti B B Ti B B Ti Ti B B Ti B B Ti Ti B B Ti B B Ti Ti B B Ti B B Ti Ti B B Ti B B Ti Ti B B Ti B B Ti Ti B B Ti B B Ti Ti B B Ti B B Ti Ti B B Ti B B Ti Ti B B Ti B B Ti Se Ti Se Ti Ti Ti Se Ti Se Se Ti Se Ti Ti Ti Se Ti Se Se Ti Se Ti Ti Ti Se Ti Se Se Ti Se Ti Ti Ti Se Ti Se Se Ti Se Ti Ti Ti Se Ti Se Se Ti Se Ti Ti Ti Se Ti Se", "substrate_atoms": 98, "positions_from_the_learned_potential_A": [[-6.07, -4.88, 6.59], [-4.55, -3.25, 7.25], [-3.04, -6.51, 8.18], [-4.55, -4.88, 9.05], [-3.03, -6.51, 9.95], [-4.55, -6.51, 10.86], [-3.03, -4.88, 11.58], [-4.55, -3.25, 13.35], [-6.07, -4.88, 14.07], [-4.56, -4.88, 14.98], [-6.08, -6.51, 15.89], [-4.55, -4.89, 16.74], [-3.01, -4.91, 17.59], [-4.57, -6.51, 18.31], [-6.07, -1.62, 6.59], [-4.55, 0.0, 7.25], [-3.04, -3.25, 8.18], [-4.55, -1.63, 9.05], [-3.03, -3.25, 9.95], [-4.55, -3.25, 10.86], [-3.03, -1.63, 11.58], [-4.55, -0.0, 13.35], [-6.07, -1.62, 14.08], [-4.55, -1.62, 14.99], [-6.06, -3.25, 15.9], [-4.54, -1.61, 16.76], [-3.02, -1.65, 17.57], [-4.51, -3.3, 18.3], [-6.07, 1.63, 6.59], [-7.59, -6.51, 7.25], [-3.04, 0.0, 8.18], [-4.55, 1.63, 9.05], [-3.03, 0.0, 9.95], [-4.55, 0.0, 10.86], [-6.07, -8.14, 11.58], [-7.58, -6.51, 13.35], [-6.07, 1.62, 14.07], [-4.55, 1.62, 15.0], [-6.07, -0.0, 15.9], [-4.56, 1.63, 16.77], [-3.06, 1.64, 17.68], [-4.53, -0.02, 18.41], [-3.04, -4.88, 6.59], [-1.52, -3.25, 7.25], [-6.07, -3.25, 8.18], [-1.52, -4.88, 9.05], [-6.07, -3.25, 9.95], [-7.58, -3.25, 10.86], [-6.07, -1.63, 11.58], [-1.52, -3.25, 13.35], [-3.03, -4.88, 14.08], [-7.57, -1.63, 15.0], [-3.03, -6.51, 15.86], [-7.56, -1.63, 16.79], [-6.05, -1.63, 17.72], [-7.55, -3.24, 18.47], [-3.04, -1.62, 6.59], [-1.52, 0.0, 7.25], [-6.07, 0.0, 8.18], [-1.52, -1.63, 9.05], [-6.07, 0.0, 9.95], [-1.52, -3.25, 10.86], [-6.07, 1.63, 11.58], [-1.52, -0.0, 13.35], [-3.03, -1.63, 14.07], [-1.51, -1.63, 14.98], [-3.02, -3.26, 15.86], [-1.51, -1.64, 16.76], [-6.08, 1.64, 17.64], [-1.53, -3.25, 18.49], [-6.07, -8.13, 6.59], [-4.55, -6.51, 7.25], [-0.0, 0.0, 8.18], [-4.55, -8.13, 9.05], [-0.0, 0.0, 9.95], [-1.52, 0.0, 10.86], [-3.03, -8.14, 11.58], [-4.55, -6.51, 13.35], [-3.04, 1.63, 14.07], [-4.56, -8.13, 14.98], [-3.03, 0.0, 15.88], [-4.57, -8.14, 16.75], [-3.05, -8.11, 17.61], [-1.51, 0.03, 18.41], [-3.04, -8.13, 6.59], [-7.59, -3.25, 7.25], [-6.07, -6.51, 8.18], [-7.58, -4.88, 9.05], [-6.07, -6.51, 9.95], [-7.58, -6.51, 10.86], [-6.07, -4.88, 11.58], [-7.58, -3.25, 13.35], [-3.03, -8.13, 14.08], [-7.58, -4.88, 15.0], [-0.01, -0.0, 15.88], [-7.59, -4.86, 16.78], [-6.07, -4.88, 17.72], [-7.65, -6.46, 18.41], [-7.08, -4.62, 31.81], [-5.79, -6.76, 31.52], [-3.53, -5.63, 31.05], [-7.32, -2.82, 30.0], [-5.69, -5.02, 29.52], [-4.08, -7.22, 29.1], [-7.85, -4.42, 28.06], [-5.6, -3.27, 27.3], [-4.26, -5.42, 27.28], [-6.55, -3.02, 24.92], [-5.21, -5.16, 24.92], [-3.97, -7.29, 24.23], [-7.75, -4.53, 23.1], [-5.13, -3.41, 22.7], [-3.45, -5.59, 22.39], [-7.35, -2.9, 21.16], [-6.0, -4.94, 20.33], [-4.51, -7.02, 20.67], [-5.06, 1.88, 31.81], [-3.77, -0.25, 31.52], [-4.54, -8.88, 31.05], [-8.33, -6.07, 30.0], [-3.66, 1.49, 29.52], [-2.06, -0.72, 29.1], [-5.82, 2.08, 28.06], [-6.61, -6.53, 27.3], [-2.24, 1.08, 27.28], [-7.55, -6.29, 24.93], [-3.19, 1.32, 24.93], [-1.94, -0.76, 24.22], [-5.7, 2.04, 23.05], [-6.12, -6.67, 22.7], [-4.49, -8.92, 22.3], [-8.26, -6.12, 21.05], [-3.75, 1.71, 20.44], [-2.81, -0.62, 20.48], [-6.07, -1.37, 31.81], [-4.78, -3.5, 31.52], [-2.52, -2.38, 31.05], [-6.31, 0.44, 30.0], [-4.68, -1.77, 29.52], [-3.07, -3.97, 29.1], [-6.83, -1.17, 28.06], [-4.59, -0.02, 27.3], [-3.25, -2.17, 27.28], [-5.55, 0.25, 24.92], [-4.2, -1.89, 24.93], [-2.94, -3.97, 24.24], [-6.7, -1.21, 23.07], [-4.1, -0.15, 22.72], [-2.45, -2.35, 22.29], [-6.22, 0.44, 21.07], [-5.23, -1.79, 20.43], [-3.63, -3.79, 20.56]], "relaxed_positions_A": [[-6.07, -4.88, 6.59], [-4.55, -3.25, 7.25], [-3.04, -6.51, 8.18], [-4.55, -4.88, 9.05], [-3.03, -6.51, 9.95], [-4.55, -6.51, 10.86], [-3.03, -4.88, 11.58], [-4.55, -3.25, 13.35], [-6.07, -4.88, 14.08], [-4.56, -4.88, 15.0], [-6.08, -6.51, 15.9], [-4.55, -4.89, 16.76], [-3.01, -4.92, 17.62], [-4.55, -6.52, 18.35], [-6.07, -1.62, 6.59], [-4.55, 0.0, 7.25], [-3.04, -3.25, 8.18], [-4.55, -1.63, 9.05], [-3.03, -3.25, 9.95], [-4.55, -3.25, 10.86], [-3.03, -1.63, 11.58], [-4.55, 0.0, 13.35], [-6.06, -1.63, 14.08], [-4.55, -1.63, 15.0], [-6.06, -3.25, 15.91], [-4.54, -1.62, 16.76], [-3.01, -1.66, 17.58], [-4.5, -3.29, 18.32], [-6.07, 1.63, 6.59], [-7.59, -6.51, 7.25], [-3.04, 0.0, 8.18], [-4.55, 1.63, 9.05], [-3.03, 0.0, 9.95], [-4.55, 0.0, 10.86], [-6.07, -8.14, 11.58], [-7.58, -6.51, 13.35], [-6.06, 1.63, 14.07], [-4.55, 1.63, 15.0], [-6.06, 0.0, 15.9], [-4.56, 1.63, 16.78], [-3.05, 1.64, 17.68], [-4.5, -0.02, 18.39], [-3.04, -4.88, 6.59], [-1.52, -3.25, 7.25], [-6.07, -3.25, 8.18], [-1.52, -4.88, 9.05], [-6.07, -3.25, 9.95], [-7.58, -3.25, 10.86], [-6.07, -1.63, 11.58], [-1.52, -3.25, 13.35], [-3.03, -4.88, 14.09], [-7.57, -1.63, 15.01], [-3.02, -6.51, 15.88], [-7.56, -1.62, 16.8], [-6.05, -1.63, 17.74], [-7.56, -3.24, 18.46], [-3.04, -1.62, 6.59], [-1.52, 0.0, 7.25], [-6.07, 0.0, 8.18], [-1.52, -1.63, 9.05], [-6.07, 0.0, 9.95], [-1.52, -3.25, 10.86], [-6.07, 1.63, 11.58], [-1.52, 0.0, 13.35], [-3.03, -1.63, 14.08], [-1.51, -1.63, 14.99], [-3.02, -3.27, 15.87], [-1.51, -1.63, 16.76], [-6.07, 1.64, 17.65], [-1.53, -3.24, 18.46], [-6.07, -8.13, 6.59], [-4.55, -6.51, 7.25], [-0.0, 0.0, 8.18], [-4.55, -8.13, 9.05], [-0.0, 0.0, 9.95], [-1.52, 0.0, 10.86], [-3.03, -8.14, 11.58], [-4.55, -6.51, 13.35], [-3.04, 1.63, 14.08], [-4.56, -8.13, 15.0], [-3.03, -0.0, 15.89], [-4.56, -8.14, 16.76], [-3.04, -8.12, 17.62], [-1.52, 0.02, 18.4], [-3.04, -8.13, 6.59], [-7.59, -3.25, 7.25], [-6.07, -6.51, 8.18], [-7.58, -4.88, 9.05], [-6.07, -6.51, 9.95], [-7.58, -6.51, 10.86], [-6.07, -4.88, 11.58], [-7.58, -3.25, 13.35], [-3.03, -8.13, 14.08], [-7.57, -4.88, 15.01], [-0.0, 0.0, 15.88], [-7.58, -4.86, 16.79], [-6.07, -4.88, 17.76], [-7.65, -6.46, 18.42], [-7.12, -4.63, 31.94], [-5.83, -6.76, 31.66], [-3.57, -5.63, 31.19], [-7.36, -2.82, 30.14], [-5.72, -5.02, 29.65], [-4.12, -7.23, 29.24], [-7.88, -4.43, 28.19], [-5.64, -3.27, 27.44], [-4.3, -5.42, 27.41], [-6.57, -3.02, 25.03], [-5.23, -5.17, 25.02], [-3.99, -7.3, 24.32], [-7.75, -4.51, 23.17], [-5.16, -3.4, 22.78], [-3.49, -5.59, 22.46], [-7.36, -2.87, 21.22], [-6.05, -4.94, 20.4], [-4.59, -7.05, 20.73], [-5.1, 1.88, 31.94], [-3.81, -0.25, 31.66], [-4.58, -8.88, 31.19], [-8.37, -6.07, 30.14], [-3.7, 1.49, 29.65], [-2.1, -0.72, 29.24], [-5.86, 2.08, 28.19], [-6.65, -6.53, 27.44], [-2.28, 1.08, 27.41], [-7.57, -6.29, 25.02], [-3.21, 1.32, 25.03], [-1.97, -0.78, 24.34], [-5.74, 2.02, 23.15], [-6.15, -6.7, 22.78], [-4.5, -8.94, 22.41], [-8.27, -6.1, 21.16], [-3.87, 1.66, 20.52], [-2.78, -0.61, 20.55], [-6.11, -1.37, 31.94], [-4.82, -3.5, 31.66], [-2.55, -2.38, 31.19], [-6.34, 0.44, 30.14], [-4.71, -1.77, 29.65], [-3.11, -3.97, 29.24], [-6.87, -1.17, 28.19], [-4.63, -0.02, 27.44], [-3.29, -2.17, 27.41], [-5.57, 0.24, 25.03], [-4.22, -1.91, 25.04], [-2.98, -3.99, 24.34], [-6.74, -1.21, 23.17], [-4.12, -0.16, 22.8], [-2.5, -2.35, 22.4], [-6.26, 0.44, 21.21], [-5.23, -1.75, 20.5], [-3.7, -3.8, 20.64]], "largest_force_eV_per_A": 0.05}, "run_times": ["structure search with the learned potential PET-MAD and D3 (152 atoms): 243 s on 16 vCPUs (AMD EPYC).", "r²SCAN+rVV10 relaxation of a slab in our DFT code (152 atoms): 1,554 s on 16 vCPUs (AMD EPYC).", "r²SCAN+rVV10 single point of a slab in our DFT code (152 atoms): 1,601 s on 16 vCPUs (AMD EPYC).", "r²SCAN+rVV10 relaxation of a slab in our DFT code, 2 runs (54 to 98 atoms): 102 to 105 s each on 16 vCPUs (AMD EPYC).", "r²SCAN+rVV10 single point of a slab in our DFT code, 2 runs (54 to 98 atoms): 84 to 135 s each on 16 vCPUs (AMD EPYC)."]}